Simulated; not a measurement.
{"formula": "MgCoB4", "space_group": "Pbam", "property": "relaxed structure and formation energy", "method": {"name": "r²SCAN", "program": "dft", "known_error": "On alloys and other crystals with few anions or none in our tests, it missed measured formation enthalpies by 0.05 eV per atom and volumes by 1.5% on average. Its competing phases and elements may have used any of our builds. Put on one zero, their energies agreed within 0.13 meV per atom in nine of ten, but about one magnetic run in fifty ended in another state."}, "notes": ["A learned potential took the relaxation's first steps, and DFT finished it. No distortion of lower symmetry was looked for, except any that an order of spins or orbitals brings, so the crystal may be unstable against one.", "The hull is built from a list of measured and predicted phases of these elements, in the same method. Most of those were relaxed by a learned potential and then loosely by DFT, which in a few left the potential's cell as it was.", "In our tests the cohesive energies of 22 transition metals missed by 0.4 eV per atom on average, and a compound carries its elements' errors in proportion.", "The states at the Fermi level are averaged over about 0.1 eV.", "A label such as B1 counts that element's sites, in the structure's order.", "The formation energy is relative to hcp Mg, ferromagnetic fcc Co (lower in r²SCAN than its usual form) and α-rhombohedral B.", "Our list of phases has no other structure of this formula, so none was compared.", "r²SCAN puts the magnetic metals Cr, Fe and Co too low in energy beside many of their compounds, so one that has been made can seem unstable, most of all where that element is among its competing phases. In our tests, the formation energies of CoSb, Co₂P, Zr₂Co, HfCo₂, FeGe, FeSi and Cr₃Si lay about 0.1 to 0.2 eV per atom above measured ones, but those of Pt's alloys with Cr or Fe (CrPt₃, FePt, FePt₃ and Fe₃Pt) lay about as far below."], "values": {"formation_energy_eV_per_atom": -0.243, "energy_above_hull_meV_per_atom": 0, "cohesive_energy_eV_per_atom": 5.44, "band_gap_eV": 0.0, "states_at_fermi_level_per_eV_per_atom": 0.12, "unenhanced_sommerfeld_coefficient_mJ_per_K2_per_mol_of_atoms": 0.28, "density_g_per_cm3": 4.17, "volume_Å3_per_atom": 8.4, "magnetic_order": "none", "dimensions_of_bonding": 3, "is_polar": false, "nearest_neighbours_Å": {"B–B": 1.69, "Co–B": 2.08, "Mg–B": 2.44}, "neighbours": {"Mg": "14 B at 2.44 to 2.61 Å", "Co": "10 B at 2.08 to 2.20 Å and 1 Co at 2.57 Å", "B1": "3 B (1 at 1.70, 1 at 1.74 and 1 at 1.80 Å), 2 Co at 2.15 Å and 4 Mg (2 at 2.49 and 2 at 2.61 Å)", "B2": "3 B (1 at 1.69 and 2 at 1.70 Å), 4 Co (2 at 2.19 and 2 at 2.20 Å) and 2 Mg at 2.44 Å", "B3": "3 B (1 at 1.69, 1 at 1.71 and 1 at 1.78 Å), 2 Co at 2.14 Å and 4 Mg (2 at 2.54 and 2 at 2.57 Å)", "B4": "3 B (1 at 1.74, 1 at 1.78 and 1 at 1.80 Å), 2 Co at 2.08 Å and 4 Mg (2 at 2.53 and 2 at 2.59 Å)"}, "shortest_distances_of_other_pairs_Å": {"Mg–Co": 2.89, "Mg–Mg": 3.13}, "lowest_mixture_of_other_formulas": [{"formula": "Mg2CoB6", "space_group": "Pbam", "share_of_atoms": 0.667, "formation_energy_eV_per_atom": -0.242, "structure_is_from": "OQMD"}, {"formula": "CoB", "space_group": "Pnma", "share_of_atoms": 0.185, "formation_energy_eV_per_atom": -0.287, "structure_is_from": "the Materials Project"}, {"formula": "MgB7", "space_group": "Imma", "share_of_atoms": 0.148, "formation_energy_eV_per_atom": -0.16, "structure_is_from": "the Materials Project"}], "energy_above_that_mixture_meV_per_atom": -5}, "structure": {"cell": {"a": 5.784, "b": 11.13, "c": 3.13}, "sites": [["Mg", "4g", 0.128, 0.1505, 0], ["Co", "4g", 0.1388, 0.4101, 0], ["B", "4h", 0.0203, 0.6938, 0.5], ["B", "4h", 0.1133, 0.5486, 0.5], ["B", "4h", 0.136, 0.9703, 0.5], ["B", "4h", 0.2089, 0.8153, 0.5]], "relaxed_in": "r²SCAN", "before_relaxation": {"source": "a calculated one from the Open Quantum Materials Database", "space_group": "Pbam", "cell": {"a": 5.795, "b": 11.147, "c": 3.143}, "sites": [["Mg", "4g", 0.1276, 0.1503, 0], ["Co", "4g", 0.139, 0.4097, 0], ["B", "4h", 0.0205, 0.6943, 0.5], ["B", "4h", 0.1135, 0.5489, 0.5], ["B", "4h", 0.1358, 0.9708, 0.5], ["B", "4h", 0.208, 0.8151, 0.5]]}}, "notes_on_the_results": {"notes": ["The relaxed crystal is itself among the listed phases, one from OQMD.", "No lower state came from starting with parallel or opposed spins."]}, "run_times": {"relaxation_and_ground_state": ["The learned potential PET-OMat, first guess at the structure, which DFT may not use (24 atoms): 7 s on 4 vCPUs (AMD EPYC).", "r²SCAN single point, 2 runs (24 atoms): 16 s (180 k-points, light settings) and 20 s (40 k-points, spin-polarised) on 4 vCPUs (AMD EPYC).", "r²SCAN single point, 8 runs: from 9 s (24 atoms, 180 k-points, spin-polarised, light settings) to 17 s (48 atoms, 90 k-points, spin-polarised, light settings) on 16 vCPUs (AMD EPYC), summing to 1.8 min.", "r²SCAN relaxation (24 atoms, 210 k-points, 5 steps): 13 s on 16 vCPUs (AMD EPYC).", "r²SCAN single point with band energies (24 atoms, 240 k-points, bands at 202 k-points): 19 s on 16 vCPUs (AMD EPYC).", "Together these used 39 vCPU-minutes."]}}